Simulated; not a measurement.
{"formula": "H2Te2O3F4", "space_group": "Fdd2", "property": "orbital make-up of the electronic states", "method": {"name": "r²SCAN+rVV10, with Löwdin's projections of the states", "program": "our DFT code", "known_error": "In our tests on 61 crystals, our DFT code and VASP agreed within 0.05 eV on a centre and 1 point on a share nine times in ten, but another choice of orbitals often changes a share by 10 to 60% of itself, and typically moves a centre by 0.1 eV, or by 0.3 for an early metal's d and 0.7 for a metal's p."}, "notes": ["Our DFT code projects the states on free atoms' orbitals, made orthogonal by Löwdin's method, and our own script averages over energy, so counts and shares are approximate.", "A shell's centre is the mean energy of the middle 80% of its filled states, over all its element's atoms, and its marks are the means around their 10% and 90% points. Its count includes its share of the bonds, so a formally empty shell has one too.", "What a shell has below the lowest energy that is counted, as in the 2s bands of N, O and F, is left out, so its count can be short.", "Energies are from the valence-band top, and states are counted down to −12 eV, or −17 for Te 5s. A shell may have gaps between its marks, so its centre is a mean and needn't be a level. Weight in a distant band can pull a mark far out, and the centre too.", "The shares of the highest filled and the lowest empty state are means over any states that are degenerate with them. Those within 0.3 eV can differ, since a flatter band nearby can outweigh that state.", "The rest of the states lies in shells that aren't named, such as most elements' outer s, or in no orbital, as between the atoms.", "These states are calculated without spin–orbit coupling, which would split Te 5p.", "The remaining notes are on the crystal's structure and ground state.", "In a crystal of molecules, the gap in r²SCAN+rVV10 was typically 35 to 45% narrower than by G₀W₀ in our tests.", "With spin–orbit coupling a gap in r²SCAN+rVV10 is usually too narrow, so it needn't be nearer the real one than the gap without."], "structure": {"cell": {"a": 11.57, "b": 20.622, "c": 4.681}, "sites": [["H", "16b", 0.1233, 0.1007, 0], ["Te", "16b", 0.1101, 0.4487, 0.9611], ["O", "8a", 0, 0, 0.6737], ["O", "16b", 0.066, 0.3676, 0.1213], ["F", "16b", 0.035, 0.0692, 0.2268], ["F", "16b", 0.0469, 0.21, 0.0587]], "relaxed_in": "r²SCAN+rVV10", "starting_structure": "a measured one from the Crystallography Open Database"}, "values": {"filled_shells": {"H 1s": {"electrons_per_atom": 0.3, "centre_eV": -6.07, "lower_mark_eV": -9.6, "upper_mark_eV": -3.3}, "Te 5s": {"electrons_per_atom": 1.5, "centre_eV": -7.44, "lower_mark_eV": -10.6, "upper_mark_eV": -0.3}, "Te 5p": {"electrons_per_atom": 1.7, "centre_eV": -4.06, "lower_mark_eV": -6.1, "upper_mark_eV": -0.5}, "O 2p": {"electrons_per_atom": 5.0, "centre_eV": -2.66, "lower_mark_eV": -6.8, "upper_mark_eV": -0.5}, "F 2p": {"electrons_per_atom": 5.6, "centre_eV": -2.77, "lower_mark_eV": -5.3, "upper_mark_eV": -1.2}}, "shares_within_0.3_eV_of_the_valence_band_top_percent": {"O 2p": 37, "F 2p": 28, "Te 5s": 17, "Te 5p": 15, "the rest": 2}, "shares_within_0.3_eV_of_the_conduction_band_bottom_percent": {"Te 5p": 67, "O 2p": 14, "F 2p": 6, "H 1s": 1, "the rest": 12}, "shares_of_the_highest_filled_state_percent": {"F 2p": 32, "O 2p": 31, "Te 5s": 19, "Te 5p": 15, "the rest": 2}, "shares_of_the_lowest_empty_state_percent": {"Te 5p": 69, "O 2p": 13, "F 2p": 6, "the rest": 12}}, "ground_state": {"method": "r²SCAN+rVV10", "program": "our DFT code", "energy_above_hull_meV_per_atom": 0, "magnetic_order": "none"}, "run_times": {"this_property": ["Our DFT code, r²SCAN+rVV10 single point with density of states (22 atoms, 6×6×6 k-mesh, 13×13×13 k-mesh for the density of states): 1.9 min on 16 vCPUs (AMD EPYC)."]}}